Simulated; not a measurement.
{"formula": "Cs2TlAgBr6", "space_group": "Fm-3m", "property": "relaxed structure and ground state", "method": {"name": "BLYP", "program": "dft", "in_general": "The crystal is relaxed with density functional theory in a plane-wave PAW code, using BLYP, a GGA functional, with spin. DFT starts from a learned potential's guess (PET-MAD or PET-OMat) where that lies near the starting structure, and from the starting structure too where the guess goes far. A few collinear magnetic orders are tried wherever a moment survives, and the relaxation keeps the starting symmetry unless such an order lowers it. All this is at 0 K, for perfectly ordered crystals, without zero-point energy, spin–orbit coupling, a Hubbard U or long-range dispersion forces."}, "values": {"volume_Å3_per_atom": 39.18, "density_g_per_cm3": 4.48, "formation_energy_eV_per_atom": -1.067, "band_gap_eV": 0.0, "magnetic_order": "none"}, "structure": {"cell": {"a": 11.615}, "sites": [["Cs", "8c", 0.25, 0.25, 0.25], ["Tl", "4a", 0, 0, 0], ["Ag", "4b", 0.5, 0.5, 0.5], ["Br", "24e", 0.2531, 0, 0]], "relaxed_in": "BLYP", "starting_structure": "a calculated one from the Materials Project", "before_relaxation": {"space_group": "Fm-3m", "cell": {"a": 11.148}, "sites": [["Cs", "8c", 0.25, 0.25, 0.25], ["Tl", "4a", 0, 0, 0], ["Ag", "4b", 0.5, 0.5, 0.5], ["Br", "24e", 0.2515, 0, 0]]}}, "notes_on_the_results": {"notes": ["Relaxed Cs₂TlAgBr₆: space group Fm-3m, 10 atoms in the primitive cell, 39.18 Å³ per atom, 4.48 g/cm³", "Neighbours: Cs has 12 Br at 4.11 Å [CsBr₁₂ cuboctahedron]. Tl has 6 Br at 2.94 Å [TlBr₆ octahedron]. Ag has 6 Br at 2.87 Å [AgBr₆ octahedron]. Br has 1 Ag at 2.87 Å, 1 Tl at 2.94 Å (Ag–Br–Tl 180°) and 4 Cs at 4.11 Å.", "Formation energy: −1.067 eV per atom, from bcc Cs (space group Im-3m), hcp Tl (space group P6_3/mmc), fcc Ag (space group Fm-3m) and solid Br₂ (space group Cmce).", "Magnetism: no moments. No lower state came from starting with parallel or opposed spins.", "Band gap (BLYP): none, as the valence and conduction bands overlap, by at least 0.22 eV. The density of states at the Fermi level, averaged over about 0.1 eV, is 0.27 per eV per atom."]}, "run_times": {"this_calculation": ["BLYP single point, 7 runs: from 4 s (10 atoms, 4×4×4 k-mesh, light settings) to 11 s (20 atoms, 32 k-points, spin-polarised, light settings) on 4 vCPUs (AMD EPYC), summing to 46 s.", "BLYP relaxation, 3 runs (10 atoms): from 7 s (6×6×6 k-mesh, 2 steps) to 9 s (5×5×5 k-mesh, 4 steps) on 4 vCPUs (AMD EPYC), summing to 25 s.", "BLYP single point with band energies, 4 runs (10 atoms, 5×5×5 k-mesh): from 6 s (bands at 15 k-points) to 12 s (bands at 84 k-points) on 4 vCPUs (AMD EPYC), summing to 31 s.", "Together these used 6.8 vCPU-minutes."]}}